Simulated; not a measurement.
{"formula": "Sr3Fe2O7", "space_group": "I4/mmm", "property": "magnetic ordering temperature, exchange couplings and magnons", "method": {"name": "r²SCAN linear response, with a classical Monte Carlo", "program": "The DFT code and UppASD 6.0.2"}, "notes": ["These values belong to the calculated collinear order, which may well not be the real one, and another order would have others.", "The spins are turned slightly, with all the electrons free to relax, and the energy is mapped on E = −Σ J e·e over pairs of unit vectors, so a positive J favours parallel spins.", "The response leaves out the U with which the crystal was relaxed.", "The Curie–Weiss temperature is much rougher than an ordering temperature, and can have the wrong sign where couplings compete.", "A coupling's neighbours are the number of such pairs that an atom of its first site has, on average.", "An element's sites are numbered as they come in the structure.", "The remaining notes are on the crystal's structure and ground state.", "r²SCAN+U can choose the wrong magnetic order, or give one to a crystal that really has none."], "caution": "Some of these results are doubtful; see the notes after them.", "structure": {"cell": {"a": 3.847, "c": 20.171}, "sites": [["Sr", "2a", 0, 0, 0], ["Sr", "4e", 0, 0, 0.1833], ["Fe", "4e", 0, 0, 0.4031], ["O", "2b", 0, 0, 0.5], ["O", "4e", 0, 0, 0.307], ["O", "8g", 0, 0.5, 0.0955]], "relaxed_in": "r²SCAN+U (U = 2.5 eV on Fe)", "starting_structure": "a calculated one from the Materials Project"}, "values": {"curie_temperature_K": 104, "mean_field_temperature_K": 775, "curie_weiss_temperature_K": 775, "model_keeps_the_order": true, "magnon_bandwidth_meV": 234, "mean_spins_with_what_they_induce_μB": {"Fe": 3.97}, "chief_couplings": [{"pair": "Fe–Fe", "distance_Å": 3.85, "neighbours": 4, "J_meV": 48.8}, {"pair": "Fe–Fe", "distance_Å": 3.91, "neighbours": 1, "J_meV": 53.6}, {"pair": "Fe–Fe", "distance_Å": 5.44, "neighbours": 4, "J_meV": -2.7}, {"pair": "Fe–Fe", "distance_Å": 5.49, "neighbours": 4, "J_meV": -2.5}, {"pair": "Fe–Fe", "distance_Å": 7.69, "neighbours": 4, "J_meV": -3.0}, {"pair": "Fe–Fe", "distance_Å": 10.45, "neighbours": 8, "J_meV": -0.04}, {"pair": "Fe–Fe", "distance_Å": 11.54, "neighbours": 4, "J_meV": -3.1}]}, "measured": ["The measured magnetic order is antiferromagnetic, in an incommensurate pattern, by neutron diffraction, on a single crystal, at low temperature (Peets et al., arXiv:1302.1815, 2013).", "The measured Néel temperature is 115 K, by magnetometry and neutron diffraction, on a single crystal (Peets et al., arXiv:1302.1815, 2013).", "A real order can be non-collinear, or repeat over a longer distance than any of the few arrangements that are calculated."], "ground_state": {"method": "r²SCAN+U", "program": "dft", "energy_above_hull_meV_per_atom": 0, "magnetic_order": "ferromagnetic", "kind_of_order_is_decided_in_this_method": false}, "notes_on_the_results": {"notes": ["An oxide or a halide without a gap is often a false metal, whose couplings can be far from the real crystal's.", "In this calculation it is a metal. The moments on O1 (0.11 μB), O2 (0.15 μB) and O3 (0.17 μB) count as induced, and not as spins. Induced moments are by Hirshfeld's partitioning.", "All of one atom's couplings add up to: Fe +200 meV. The model fades them out between 12 and 24 Å, and each sum is of the faded ones, though the chief couplings are given whole.", "This order isn't quite stable in the model, but cooling it in UppASD finds nothing that is lower by a thousandth of its energy.", "In one direction its order has next to no stiffness, since its layers or chains are hardly coupled or since couplings cancel, and a lone layer or chain of such spins never quite orders. So the Monte Carlo's figure is only an estimate: the temperature at which the order spreads across the finite sample that was simulated, or across one of its layers. Whether and where the real crystal orders would depend on its anisotropy and on quantum fluctuations, which are left out.", "The magnons are from linear spin-wave theory without anisotropy, and some spins twist almost freely, at least in one direction, so no stiffness is given for the long waves. The higher magnons would be broadened by the electrons' spin flips.", "The response is on a k-mesh of 675 points, with a smearing of 0.1 eV.", "A metal's distant couplings converge slowly. In our test on 142 metals of up to 16 atoms, by the force theorem, a k-mesh 1.5 times as fine, with the couplings faded out by 36 Å, changed the mean-field temperature by a median 1%. It changed those stiffnesses and magnon speeds that we would give as values by a median 3%, and one in ten by over 14%, and it reversed the order's stability against small turns in 9 of the metals.", "The remaining notes are on the crystal's structure and ground state.", "The magnetic order is undecided, since the lowest states are too close to rank with confidence.", "The Fe ions lie on a symmetry axis and, by a rough count from the net moment, may have their d level partly filled, and no run started from a Jahn–Teller distortion that alternates from ion to ion. So r²SCAN+U could have missed a gap that needs such a distortion, or an order of the orbitals or charges.", "The crystal comes out as a metal with its U, which suits insulators: a U favours moments, and an order of charges or orbitals that would open a gap can be missed."]}, "run_times": {"this_property": ["r²SCAN single point (12 atoms, 100 k-points, spin-polarised, light settings): 15 s on 4 vCPUs (AMD EPYC).", "r²SCAN single point with exchange couplings (12 atoms, 675 k-points, spin-polarised): 7.8 min on 4 vCPUs (Intel Xeon).", "UppASD, classical Heisenberg Monte Carlo temperature scan with the model's ground state and spin waves (2 spins and 768 couplings per cell, supercells of some thousands of spins): 15 min on 2 vCPUs (AMD EPYC).", "UppASD, classical Heisenberg Monte Carlo temperature scan with the model's ground state and spin waves, repeated with runs 16 times as long (2 spins and 768 couplings per cell, supercells of some thousands of spins): 17 min on 16 vCPUs (AMD EPYC).", "Together these used 5.7 vCPU-hours."]}}